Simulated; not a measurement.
{"material": "amorphous Sb₂₇Ge₂₃Te₂₆Se₂₄", "family": "selector and phase-change alloys", "design": {"base": "Te", "second": "Sb", "second_percent": 27, "third": "Se", "third_percent": 24, "fourth": "Ge", "fourth_percent": 23}, "nominal_atomic_percent": {"Ge": 23.0, "Sb": 27.0, "Se": 24.0, "Te": 26.0}, "method": "One cell of this glass, which learned potentials quenched from the melt and DFT then relaxed. One cell's values scatter about the glass's. The melts were cooled under a load, which was chosen to bring six trial glasses near their measured densities. So fast a quench leaves more disorder than a real glass has, and the composition may really crystallise or unmix. VASP then calculated the cells in r²SCAN+rVV10 at one k-point, without spin. A cell counts as relaxed if no force is over 0.15 eV/Å. A learned potential proposes how the ions follow a strain or a field, and directions in which it slides are pinned. That can leave one cell's modulus a fifth too high. The moduli are Voigt's averages, an upper bound. Neighbours are counted within 0.4 Å of the sum of their covalent radii but not across four-membered rings, and their means are over the atoms. The mean bond length averages each kind of bond's median. The formation energy is from the elements' crystals and molecules, whose runs had their own cutoff and k-meshes, with no correction. The electrons' responses are plain r²SCAN's. The spectrum is of independent electrons on a finer mesh, with the empty bands raised by HSE06's shift. Tauc's line is fitted where α is 100,000 to 400,000 per cm. The index is at 1550 nm, from that spectrum alone. The index leaves out the defects' absorption, below the Tauc gap or under 0.25 eV in r²SCAN. A nearly gapless cell's index can be a fifth from the others'.", "check_against_measurements": {"summary": "Against measurements on chalcogenide films and glasses, this method's mean error, and its root-mean-square error in a change, were: density 3% low and 4% (32 cases, and 1 with no value); Young's modulus 14% low and 20% (32 cases); index 7% high and 11% (18 cases); dielectric constant κ 4% high and 24% (8 cases, and 2 with no value); Tauc gap 22% low and 29% (27 cases). Over amorphous materials of all sorts, they were 1% high and 2% for 50 bond lengths, and 1% high and 13% for 53 coordination numbers. Between like materials the Tauc gap did no better than predicting no change. There were too few cases to judge dielectric constant κ. No formation energy or thermal conductivity was compared.", "properties": {"density": {"bar": "met", "least_change_taken_as_resolved": "10%"}, "Young's modulus": {"bar": "missed, with an error in a change of 20%, against a bar of 13% and 44% for predicting no change", "least_change_taken_as_resolved": "22%"}, "refractive index": {"bar": "missed, with an error in a change of 11%, against a bar of 3.5% and 22% for predicting no change", "least_change_taken_as_resolved": "13%"}, "mean bond length": {"bar": "missed, with an error in a change of 2.7% among films, against a bar of 2% and 22% for predicting no change", "least_change_taken_as_resolved": "4%"}, "mean coordination number": {"bar": "missed, with an error in a change of 13% (15% among films), against a bar of 10% and 69% for predicting no change", "least_change_taken_as_resolved": "17%"}}, "failed": {"Tauc gap, between like materials": "an error in a change of 29%, against a bar of 9% and 24% for predicting no change"}}, "doubts": ["Its gap in r²SCAN is under 0.25 eV on the spectrum's finer mesh, and defect levels often inflate such a cell's ε∞, which here is 16.9."], "atoms_in_the_cell": {"Ge": 24, "Sb": 28, "Se": 25, "Te": 27}, "density_g_per_cm3": 5.491, "youngs_modulus_gpa": 25.721, "mean_coordination": 2.788, "mean_bond_length_angstrom": 2.706, "formation_energy_ev_per_atom": -0.025, "refractive_index": 4.546, "tauc_gap_ev": 0.66, "bulk_modulus_gpa": 18.918, "shear_modulus_gpa": 10.099, "electronic_dielectric_constant": 16.859, "hse06_gap_between_levels_at_gamma_ev": 0.565, "failures": [], "structure_from_the_learned_potential": {"cubic_cell_side_angstrom": 14.678, "positions_angstrom": {"Ge": [[7.771, 11.097, 2.182], [6.723, 12.361, 5.085], [3.143, 2.151, 3.558], [5.968, 13.496, 8.692], [4.31, 13.094, 5.122], [14.042, 0.351, 7.47], [6.04, 10.223, 10.54], [8.936, 1.597, 0.598], [0.524, 0.698, 1.748], [13.944, 12.545, 9.788], [8.677, 4.542, 2.563], [10.117, 3.114, 13.566], [2.841, 11.765, 1.992], [2.693, 0.423, 12.541], [9.762, 13.972, 0.025], [13.922, 6.509, 9.404], [9.823, 10.653, 12.949], [2.368, 10.804, 9.51], [6.748, 4.396, 0.962], [0.704, 2.018, 8.885], [6.833, 12.667, 10.887], [14.38, 10.087, 9.06], [1.134, 12.557, 12.543], [5.137, 6.348, 1.249]], "Sb": [[0.193, 3.675, 13.315], [13.798, 12.996, 4.558], [4.342, 3.19, 8.576], [9.301, 7.325, 14.325], [3.938, 0.228, 7.076], [14.401, 6.195, 4.648], [8.846, 7.551, 10.8], [5.767, 5.217, 10.103], [11.69, 13.699, 1.874], [9.659, 3.782, 6.397], [4.763, 4.049, 12.583], [12.063, 3.032, 2.987], [14.49, 10.031, 2.867], [6.373, 1.174, 5.721], [13.286, 11.563, 0.695], [10.799, 14.382, 12.229], [3.001, 7.798, 7.835], [11.542, 9.777, 8.92], [10.55, 10.648, 2.578], [3.7, 4.52, 6.093], [2.515, 7.395, 12.319], [4.736, 9.163, 3.411], [2.285, 5.092, 2.073], [12.054, 3.136, 10.133], [12.236, 7.346, 7.468], [13.068, 7.542, 2.419], [6.476, 14.503, 12.814], [10.441, 14.564, 6.002]], "Se": [[7.806, 9.087, 12.83], [0.104, 8.306, 10.728], [5.035, 6.792, 6.55], [13.501, 3.454, 8.026], [11.071, 9.371, 0.319], [4.812, 1.376, 11.4], [0.159, 3.946, 3.307], [13.511, 11.812, 12.077], [7.871, 13.307, 3.25], [0.841, 13.1, 0.731], [9.067, 1.579, 11.79], [0.424, 12.91, 6.787], [8.169, 12.189, 14.493], [5.249, 10.72, 1.418], [4.95, 6.81, 13.494], [4.31, 7.424, 10.18], [13.108, 0.841, 5.204], [11.893, 4.472, 5.178], [1.777, 9.621, 1.229], [13.048, 5.3, 11.313], [2.161, 1.723, 5.727], [11.192, 8.653, 11.249], [9.374, 2.124, 3.017], [5.349, 3.22, 4.435], [2.111, 6.964, 3.881]], "Te": [[7.93, 9.203, 8.812], [10.127, 5.33, 8.699], [9.422, 12.453, 10.618], [4.156, 13.33, 13.917], [11.332, 11.905, 5.521], [7.948, 4.739, 13.306], [2.191, 2.16, 0.095], [7.558, 7.574, 1.825], [12.858, 1.16, 0.352], [8.162, 12.811, 7.228], [14.128, 1.303, 11.218], [10.979, 5.169, 1.376], [2.14, 4.384, 11.411], [8.186, 5.634, 4.881], [1.949, 13.409, 9.894], [3.049, 10.401, 12.104], [7.061, 2.407, 8.142], [1.305, 5.525, 7.982], [7.056, 9.785, 4.936], [6.322, 1.831, 0.857], [11.627, 14.62, 8.558], [14.51, 9.148, 6.616], [4.802, 11.027, 8.208], [10.984, 8.39, 4.159], [4.181, 14.423, 2.91], [0.645, 6.316, 0.073], [2.875, 10.924, 4.838]]}}, "structure_relaxed_by_dft": {"cubic_cell_side_angstrom": 14.732, "positions_angstrom": {"Ge": [[7.721, 11.222, 1.995], [6.693, 12.46, 5.058], [3.128, 2.393, 3.73], [5.948, 13.523, 8.579], [4.277, 13.268, 5.141], [13.934, 14.694, 7.962], [6.122, 10.228, 10.621], [9.013, 1.537, 0.618], [0.352, 0.601, 1.882], [14.22, 12.685, 9.655], [8.747, 4.489, 2.599], [10.155, 3.064, 13.639], [2.919, 11.94, 1.713], [2.664, 0.319, 12.782], [9.836, 13.941, 14.718], [13.991, 6.663, 9.447], [9.946, 10.709, 12.884], [2.473, 10.769, 9.409], [6.791, 4.34, 1.013], [0.632, 1.857, 9.023], [6.725, 12.775, 10.849], [14.267, 10.226, 8.975], [1.316, 12.585, 12.481], [5.19, 6.339, 1.33]], "Sb": [[0.103, 3.685, 13.378], [13.914, 13.192, 4.577], [4.494, 3.33, 8.657], [9.411, 7.284, 14.372], [3.92, 0.309, 7.168], [14.473, 6.161, 4.552], [8.974, 7.543, 10.869], [5.831, 5.254, 10.351], [11.663, 13.507, 1.867], [9.732, 3.789, 6.412], [4.729, 4.028, 12.779], [12.074, 2.895, 3.05], [14.647, 10.07, 2.753], [6.346, 1.249, 5.802], [13.384, 11.528, 0.54], [10.791, 14.372, 12.179], [2.836, 7.869, 8.023], [11.525, 9.86, 8.816], [10.374, 10.58, 2.636], [3.692, 4.698, 6.195], [2.52, 7.393, 12.4], [4.699, 9.196, 3.531], [2.292, 4.96, 2.016], [12.06, 3.239, 10.119], [12.365, 7.435, 7.397], [13.162, 7.585, 2.326], [6.581, 14.61, 12.845], [10.578, 14.657, 5.949]], "Se": [[7.922, 9.11, 12.819], [0.199, 8.485, 10.667], [4.855, 7.098, 6.558], [13.615, 3.356, 8.072], [11.05, 9.407, 0.432], [4.759, 1.39, 11.611], [0.086, 3.907, 3.177], [13.612, 12.179, 11.927], [7.708, 13.374, 3.106], [0.767, 13.167, 0.652], [8.976, 1.48, 11.825], [0.696, 13.031, 6.614], [8.16, 12.212, 14.452], [5.434, 10.544, 1.381], [4.927, 6.852, 13.638], [4.354, 7.423, 10.317], [13.172, 0.817, 5.472], [11.995, 4.416, 5.191], [1.886, 9.693, 1.099], [13.169, 5.398, 11.321], [2.127, 1.997, 5.881], [11.314, 8.761, 11.187], [9.382, 2.063, 3.04], [5.375, 3.376, 4.563], [2.169, 6.843, 3.814]], "Te": [[7.897, 9.038, 8.838], [10.228, 5.395, 8.675], [9.332, 12.374, 10.673], [4.239, 13.328, 14.073], [11.537, 11.99, 5.688], [7.995, 4.728, 13.408], [2.006, 2.085, 0.235], [7.687, 7.524, 1.811], [12.795, 1.029, 0.4], [8.173, 12.903, 7.183], [14.067, 1.362, 11.361], [11.042, 5.023, 1.367], [2.167, 4.31, 11.524], [8.258, 5.638, 4.902], [2.103, 13.422, 9.876], [3.17, 10.356, 12.025], [7.179, 2.504, 8.166], [1.255, 5.494, 8.089], [7.025, 9.879, 4.971], [6.407, 1.754, 0.905], [11.23, 0.284, 8.651], [14.709, 9.154, 6.623], [4.939, 10.983, 8.22], [11.139, 8.403, 4.248], [3.919, 14.673, 2.988], [0.649, 6.354, 0.071], [2.883, 11.061, 4.751]]}}, "run_times": ["melt and quench on a learned NEP in LAMMPS, and an anneal on PET-MAD-S 1.6, 6 runs (96 to 104 atoms): 1,090 to 1,253 s each on 4 vCPUs (AMD EPYC).", "r²SCAN+rVV10 relaxation in VASP, 6 runs (96 to 104 atoms): 453 to 3,054 s each on 16 vCPUs (AMD EPYC).", "r²SCAN response to a field in VASP, with no result, 2 runs: 3,677 to 15,307 s each on 16 vCPUs (AMD EPYC, Intel Xeon).", "r²SCAN+rVV10 elastic constants in VASP, 6 runs (96 to 104 atoms): 642 to 1,250 s each on 16 vCPUs (AMD EPYC, Intel Xeon).", "HSE06 levels in VASP, 4 runs (96 to 104 atoms): 164 to 304 s each on 16 vCPUs (AMD EPYC, Intel Xeon).", "r²SCAN optical spectrum in VASP, 4 runs (96 to 104 atoms): 529 to 835 s each on 16 vCPUs (AMD EPYC, Intel Xeon).", "r²SCAN response to a field in VASP, 2 runs (96 to 104 atoms): 4,219 to 6,132 s each on 16 vCPUs (AMD EPYC).", "r²SCAN+rVV10 force constants in VASP (104 atoms): 442 s on 16 vCPUs (Intel Xeon)."]}